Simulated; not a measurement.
{"formula": "C16H12Mn3N2O16", "space_group": "P-1", "property": "Bader charges", "method": {"name": "r²SCAN+rVV10, with Bader's analysis of the density", "program": "our DFT code", "known_error": "In our tests on over 100 crystals, our DFT code's and VASP's mean charges of an element differed by 0.01 e in the median, and by about 0.3 e at most, in perchlorates, where our DFT code's match a calculation with all the electrons."}, "notes": ["Sites are numbered by element in the order of the structure's list, and are given only where an element's atoms differ by 0.05 e or more.", "A Bader charge is not an oxidation state: in a salt it's usually smaller, and in an alloy it also counts how the atoms share the space.", "Our own script averages the atoms' charges, and gives any maximum of the density on a bond between two like atoms of a non-metal or metalloid to those atoms.", "The remaining notes are on the crystal's structure and ground state.", "Without a U, the gap in r²SCAN+rVV10 of a compound with moments on an open d shell can be several times too narrow.", "r²SCAN+rVV10 can choose the wrong magnetic order, or give one to a crystal that really has none."], "values": {"mean_charges_e": {"N": -1.35, "H": 0.47, "Mn": 1.62, "C": 0.79, "O": -1.28}, "charges_of_unlike_sites_e": {"H1": 0.64, "H2": 0.14, "H3": 0.64, "H4": 0.14, "H5": 0.64, "H6": 0.64, "C1": 1.77, "C2": -0.02, "C3": 0.0, "C4": -0.01, "C5": 0.53, "C6": 1.76, "C7": 0.55, "C8": 1.74}, "mean_basin_volumes_Å3": {"N": 11.8, "H": 3.1, "Mn": 10.1, "C": 7.1, "O": 16.1}}, "structure": {"cell": {"a": 6.324, "b": 8.391, "c": 9.785, "alpha": 109.7, "beta": 96.44, "gamma": 100.55}, "sites": [["N", "2i", 0.3136, 0.146, 0.5526], ["H", "2i", 0.0442, 0.3437, 0.1224], ["H", "2i", 0.1297, 0.7949, 0.6374], ["H", "2i", 0.2084, 0.7244, 0.9277], ["H", "2i", 0.2066, 0.8295, 0.216], ["H", "2i", 0.4476, 0.2462, 0.1197], ["H", "2i", 0.5147, 0.6419, 0.9782], ["Mn", "1a", 0, 0, 0], ["Mn", "2i", 0.4299, 0.4393, 0.6733], ["C", "2i", 0.0839, 0.5947, 0.3442], ["C", "2i", 0.1613, 0.788, 0.4181], ["C", "2i", 0.1753, 0.8692, 0.5691], ["C", "2i", 0.2189, 0.8885, 0.3346], ["C", "2i", 0.255, 0.0484, 0.6316], ["C", "2i", 0.2819, 0.1459, 0.7943], ["C", "2i", 0.2907, 0.0677, 0.4066], ["C", "2i", 0.3492, 0.1851, 0.3238], ["O", "2i", 0.0692, 0.7494, 0.9546], ["O", "2i", 0.0997, 0.4776, 0.6425], ["O", "2i", 0.2123, 0.5183, 0.2701], ["O", "2i", 0.2264, 0.0593, 0.872], ["O", "2i", 0.2882, 0.121, 0.1852], ["O", "2i", 0.3625, 0.3079, 0.8398], ["O", "2i", 0.4581, 0.3377, 0.3994], ["O", "2i", 0.4493, 0.654, 0.887]], "relaxed_in": "r²SCAN+rVV10", "starting_structure": "a measured one from the Crystallography Open Database"}, "ground_state": {"method": "r²SCAN+rVV10", "program": "our DFT code", "energy_above_hull_meV_per_atom": 145, "magnetic_order": "antiferromagnetic"}, "run_times": {"this_property": ["Our DFT code, r²SCAN+rVV10 single point with Bader charges (98 atoms, 48 k-points, spin-polarised): 3.4 min on 16 vCPUs (AMD EPYC)."]}}